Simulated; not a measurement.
{"formula": "Rh6Sn5B2", "space_group": "P-62m", "property": "plasma frequency and Fermi velocity", "method": {"name": "r²SCAN", "program": "The DFT code and BoltzTraP2 26.3.1", "known_error": "In our tests on 28 metals, its plasma frequencies missed the measured ones by 13% in the median and were mostly too high, most of all in the magnets Fe and FeSn, at 1.7 and 2.6 times the measured."}, "notes": ["BoltzTraP2 interpolated the bands from 528 irreducible k-points. The sums over the Fermi surface are at 300 K, without spin–orbit coupling. The plasma frequency is Drude's, unscreened. All electrons are taken to have one mean free path λ, which isn't calculated. Correlations that make electrons heavier are left out."], "structure": {"cell": {"a": 6.603, "c": 5.582}, "sites": [["Rh", "6i", 0.2523, 0, 0.2471], ["Sn", "2c", "1/3", "2/3", 0], ["Sn", "3g", 0.5971, 0, 0.5], ["B", "1a", 0, 0, 0], ["B", "1b", 0, 0, 0.5]], "relaxed_in": "r²SCAN", "starting_structure": "a measured one from the Crystallography Open Database"}, "values": {"plasma_frequency_eV": 3.36, "rms_fermi_velocity_1e5_m_per_s": 5.26, "resistivity_times_mean_free_path_1e-16_ohm_m2": 24.5, "lowest_plasma_frequency_eV": 3.25, "highest_plasma_frequency_eV": 3.57, "resistivity_times_mean_free_path_along_best_axis_1e-16_ohm_m2": 23.5, "resistivity_times_mean_free_path_along_worst_axis_1e-16_ohm_m2": 25.0}, "ground_state": {"method": "r²SCAN", "program": "dft", "energy_above_hull_meV_per_atom": 0, "magnetic_order": "none"}, "notes_on_the_results": {"notes": ["The plasma frequency is 3.25 eV in the ab plane and 3.57 along c, with a root mean square of 3.36.", "The resistivity times λ is 25.0 × 10⁻¹⁶ Ω m² in the ab plane and 23.5 along c, with a harmonic mean of 24.5."]}, "run_times": {"this_property": ["r²SCAN single point with band energies (13 atoms, 252 k-points, bands at 40 k-points): 19 s on 4 vCPUs (AMD EPYC).", "r²SCAN single point with band energies, 6 runs (13 atoms, 252 k-points): from 17 s (bands at 98 k-points) to 59 s (bands at 320 k-points) on 16 vCPUs, summing to 3.6 min.", "BoltzTraP2, band interpolation and Boltzmann transport, 4 runs (13 atoms, 6 bands): from 4 s (216 irreducible k-points) to 6 s (528 irreducible k-points) on 4 vCPUs (AMD EPYC), summing to 20 s.", "Together these used 61 vCPU-minutes."]}}